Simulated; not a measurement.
{"material": "amorphous Zn₆₁Ga₂₆W₁₃ oxide", "nominal_atomic_percent": {"Ga": 10.88, "O": 58.16, "W": 5.44, "Zn": 25.52}, "how_its_cells_were_made": "The learned potential PET-MAD-S 1.6 cooled 6 melts of about 101 atoms (starting temperature 2800 to 3300 K) at 61 to 72 K/ps, with its pressure corrected to DFT's, to 45% of their starting temperature, and then to 300 K in a few ps. VASP, in r²SCAN+rVV10 without spin, then relaxed each glass's atoms and volume at 0 K. Springs kept the hot anions from pairing. So fast a quench leaves more disorder than a real glass has, and the composition may really crystallise or unmix.", "cell": "Number 6 of 6. One cell's values scatter about the glass's.", "atoms_in_the_cell": {"Ga": 12, "O": 59, "W": 5, "Zn": 26}, "structure": {"method": "A learned potential's quench, last relaxed in r²SCAN+rVV10 by our DFT code.", "cubic_cell_side_angstrom": 10.838, "positions_angstrom": {"Ga": [[5.02, 8.32, 6.45], [3.89, 0.19, 7.97], [4.87, 5.04, 3.55], [0.31, 7.75, 0.72], [7.44, 6.39, 2.0], [9.53, 2.19, 8.91], [7.62, 2.23, 5.91], [1.82, 0.47, 5.15], [5.07, 2.25, 2.55], [5.35, 8.72, 0.97], [10.82, 4.56, 2.11], [4.6, 3.07, 8.79]], "O": [[0.11, 9.67, 9.41], [7.68, 5.1, 6.24], [2.1, 7.85, 0.27], [6.06, 3.06, 1.25], [1.66, 0.14, 0.54], [1.26, 3.34, 1.68], [5.8, 0.8, 3.39], [3.99, 4.14, 10.13], [2.34, 5.23, 4.4], [8.6, 1.78, 2.17], [8.18, 6.24, 8.64], [2.67, 10.0, 8.94], [0.98, 2.14, 5.32], [8.61, 6.85, 3.51], [10.61, 1.57, 10.36], [5.96, 1.78, 6.47], [5.76, 9.13, 4.91], [8.03, 1.04, 9.26], [1.08, 5.08, 10.04], [4.49, 3.29, 3.99], [9.2, 4.01, 9.31], [10.38, 4.35, 3.93], [4.53, 6.21, 4.99], [0.37, 8.85, 2.26], [3.93, 3.73, 7.2], [7.61, 8.92, 9.33], [0.86, 7.29, 4.92], [5.22, 9.86, 7.47], [5.63, 6.97, 7.48], [0.69, 6.26, 1.93], [6.68, 5.11, 3.14], [0.16, 0.97, 2.96], [8.14, 3.03, 4.4], [2.14, 1.68, 8.94], [3.14, 0.94, 6.42], [0.25, 6.89, 7.95], [9.01, 10.22, 0.56], [4.07, 9.85, 1.57], [3.18, 8.12, 6.04], [4.75, 1.28, 9.24], [4.07, 5.27, 1.87], [3.59, 1.92, 1.47], [8.6, 9.74, 3.45], [6.97, 5.97, 0.23], [6.18, 10.48, 0.37], [9.72, 7.32, 10.6], [3.04, 7.75, 3.11], [8.68, 2.94, 7.28], [6.3, 4.07, 8.58], [6.43, 7.96, 2.2], [9.07, 4.79, 1.53], [2.71, 10.83, 3.62], [9.33, 8.86, 7.09], [1.1, 4.27, 7.17], [8.2, 0.48, 5.71], [0.45, 10.11, 5.45], [4.91, 7.88, 10.28], [10.7, 1.07, 7.92], [2.97, 6.43, 8.32]], "W": [[7.88, 4.6, 7.93], [2.71, 6.98, 4.67], [1.1, 0.3, 9.67], [1.38, 5.6, 8.4], [7.71, 10.43, 10.26]], "Zn": [[6.43, 10.69, 6.18], [7.68, 0.52, 3.29], [2.69, 6.45, 1.46], [4.33, 0.63, 0.23], [9.72, 10.71, 6.72], [1.89, 1.51, 2.31], [9.91, 2.34, 3.85], [10.48, 7.26, 3.34], [0.06, 8.29, 6.3], [2.2, 9.5, 1.98], [10.41, 10.07, 3.65], [3.17, 8.19, 9.51], [7.73, 3.44, 2.07], [10.04, 1.02, 1.25], [1.05, 4.05, 5.1], [6.43, 7.19, 9.29], [7.34, 8.45, 3.93], [4.59, 5.48, 7.03], [4.57, 10.18, 3.59], [2.77, 3.64, 0.62], [1.41, 2.25, 7.24], [5.45, 4.75, 0.44], [8.4, 5.01, 4.39], [8.96, 5.53, 10.57], [4.35, 2.48, 5.72], [9.54, 8.12, 8.84]]}}, "density": {"method": "The volume that VASP's r²SCAN+rVV10 gave after the learned potential's quench.", "known_error": "It was 4% from the measured density (root mean square) in 45 oxide glasses and dense films.", "g_per_cm3": 5.74}, "thermal_conductivity": {"method": "Calculated by the harmonic theory of Allen and Feldman, in r²SCAN+rVV10 without spin, by our plane-wave PAW DFT code. That relaxed the cell's atoms again at its volume, to 0.003 eV/Å, and found its force constants by perturbation theory, at 500 eV and Γ. They were interpolated to 4×4×4 wavevectors, with the long-ranged forces of the Born charges. A mode's diffusivity sums its couplings to the others by the heat flux, and we gave that sum's delta function a Gaussian's standard deviation of 0.92 meV, which is four spacings of the lower half of the modes. The modes have Bose–Einstein statistics, and the structure is frozen at every temperature. Anharmonicity, the long free paths of sound waves, any electrons' heat and a film's interfaces are left out.", "known_error": "It usually reads low, and it failed its check on films. For about 55 bulk oxide glasses at room temperature, it gave a median 0.8 of the measured value, and 0.65 to 1.1 for eight in ten. About a quarter of those were measured as diffusivities, which we multiplied by our own heat capacities. For 19 oxide and nitride films the median was 0.8 too, but that range was 0.5 to 1.6, and it predicted the changes between one laboratory's films no better than assuming none. In–Zn and In–Ga–Zn oxides read 0.45 to 0.75, and no oxide of Hf or Zr could be checked. Other temperatures are nearly unchecked, and the cold values can be much lower still, as Si₃N₄'s was at 100 K.", "cautions": ["Some of these results are doubtful; see the notes after them."], "at_300_k_w_per_m_k": 0.697, "along_x_y_and_z_at_300_k_w_per_m_k": [0.718, 0.71, 0.662], "by_temperature_w_per_m_k": {"100 K": 0.433, "150 K": 0.546, "200 K": 0.616, "250 K": 0.664, "300 K": 0.697, "400 K": 0.737, "500 K": 0.759, "600 K": 0.772}, "notes_on_the_results": {"cautions": ["In this cell, some interpolated modes away from Γ are imaginary, and are left out."]}}, "dielectric_response": {"method": "Perturbation theory in r²SCAN+rVV10 by our DFT code, on a shifted 2×2×2 mesh, with the ions' part from the harmonic modes at Γ. One soft mode can dominate that part in a cell.", "known_error": "These weren't themselves checked against measurements. In 356 oxide cells both constants were a median 2% above those of a method in VASP, whose static constant erred by about 25% against measured oxides. That one was 1.6 to 1.8 times too high for five of nine films with much La or Zr, and only 0.4 to 0.6 of the four highest measured constants, those of Nb₂O₅, SrTa₂O₆, LaLuO₃ and a bismuth borate.", "electronic_dielectric_constant": 3.89, "static_dielectric_constant": 15.5, "mean_born_charges_e": {"Ga": 2.88, "O": -1.94, "W": 4.67, "Zn": 2.18}}, "run_times": ["r²SCAN+rVV10 relaxation, perturbation theory with a field and Allen–Feldman sums in our DFT code (102 atoms): 718 s on 16 vCPUs (AMD EPYC)."]}